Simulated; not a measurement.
{"series": "On the fivefold site of the (01-12) face of a trifluoride of corner-sharing octahedra, Si(CH₃)₄ hands one CH₃ to a metal atom, and leaves with one of the surface's halogen atoms", "what_changes": "the compound", "about": "These values are gathered from the members' own records, and the series may have further members that aren't given here. A pair of members is compared in the methods that have both. The methods disagree on it if two put it in opposite orders, each by more than any stated margin, and it's otherwise too close to tell if one is within that margin. Signs are counted likewise. A percentage is null where the mean size is within the margin. Agreement between methods doesn't show that they're right.", "quantities": [{"quantity": "the barrier from the lowest earlier minimum on the surface to the saddle, in eV", "methods_and_checks": ["A model of a step in thermal atomic layer etching. Materials and reagents are varied systematically, so this pair needn't be a known or workable etch. A star marks what is bound to the surface. Each gas is the one written molecule, though some would condense or form dimers, as those of Al and Ga do strongly. Plane-wave PAW DFT on slabs in the DFT code, with no zero-point terms. A learned potential proposed the structures, r²SCAN+rVV10 converged them, and any other method is a single point on those. This sort missed our check against the temperatures at which chlorosilanes begin to exchange Cl for F on fluoride powders, which tests only an order. Over 14 cases, the path's highest point over the free reagent in r²SCAN+rVV10 put 16 of 22 like pairs (73%) in the measured order, where the mark was 75% and chance gives 50%. No other reagent or sort of surface was tested. Si(CH₃)₄, which doesn't react, lay above SiCl₄ on 5 of the 5 fluorides that have both values, where the mark was 5 of 6. No single step's measured barrier was found. RPBE has no dispersion term, so can put a state that dispersion binds, as it does a large adsorbed molecule, far too high. The methods' agreement is therefore also counted without it. A search with twice the effort and another seed led DFT to a highest saddle or a product over 0.1 eV lower in 8 of 28 repeated cases (by up to 1.19 eV), and to another sort of outcome in 3. On bare oxides alone, it found a lower one in 4 of 7. "], "members": [{"member": "AlF₃", "note": "F* + Si(CH₃)₄ → CH₃* + SiF(CH₃)₃. Si goes to a terminal F that isn't bonded to that Al atom. In r²SCAN+rVV10 this path's own products lie 0.9 eV above the saddle.", "r²SCAN+rVV10": 1.27, "HSE06-D3(BJ)": 1.32, "rev-vdW-DF2": 1.18, "RPBE": 1.32, "ωB97M-V": 1.2}, {"member": "GaF₃", "note": "F* + Si(CH₃)₄ → CH₃* + SiF(CH₃)₃. Si goes to a terminal F that isn't bonded to that Ga atom. In r²SCAN+rVV10 this path's own products lie 0.3 eV above the saddle.", "r²SCAN+rVV10": 0.76, "HSE06-D3(BJ)": 0.8, "rev-vdW-DF2": 0.67, "RPBE": 0.79, "ωB97M-V": 0.63}], "agreement": {"margin": 0.03, "all methods but RPBE": {"on_each_member's_sign": {"agree": 2, "disagree": 0}, "on_each_pair's_order": {"agree": 1, "disagree": 0}}, "all methods": {"on_each_member's_sign": {"agree": 2, "disagree": 0}, "on_each_pair's_order": {"agree": 1, "disagree": 0}}, "HSE06-D3(BJ) against r²SCAN+rVV10": {"on_each_member's_sign": {"agree": 2, "disagree": 0}, "on_each_pair's_order": {"agree": 1, "disagree": 0}, "mean_difference": 0.045, "mean_absolute_difference_as_percent_of_the_mean_size": 4.4, "mean_absolute_difference_in_changes_between_members_as_percent_of_their_mean_size": 2.0}, "rev-vdW-DF2 against r²SCAN+rVV10": {"on_each_member's_sign": {"agree": 2, "disagree": 0}, "on_each_pair's_order": {"agree": 1, "disagree": 0}, "mean_difference": -0.09, "mean_absolute_difference_as_percent_of_the_mean_size": 8.9, "mean_absolute_difference_in_changes_between_members_as_percent_of_their_mean_size": 0.0}, "ωB97M-V against r²SCAN+rVV10": {"on_each_member's_sign": {"agree": 2, "disagree": 0}, "on_each_pair's_order": {"agree": 1, "disagree": 0}, "mean_difference": -0.1, "mean_absolute_difference_as_percent_of_the_mean_size": 9.9, "mean_absolute_difference_in_changes_between_members_as_percent_of_their_mean_size": 11.8}, "RPBE against r²SCAN+rVV10": {"on_each_member's_sign": {"agree": 2, "disagree": 0}, "on_each_pair's_order": {"agree": 1, "disagree": 0}, "mean_difference": 0.04, "mean_absolute_difference_as_percent_of_the_mean_size": 3.9, "mean_absolute_difference_in_changes_between_members_as_percent_of_their_mean_size": 3.9}}}, {"quantity": "the largest rise on the whole way from the reactants to the products, any desorption included, in eV", "methods_and_checks": ["A model of a step in thermal atomic layer etching. Materials and reagents are varied systematically, so this pair needn't be a known or workable etch. A star marks what is bound to the surface. Each gas is the one written molecule, though some would condense or form dimers, as those of Al and Ga do strongly. Plane-wave PAW DFT on slabs in the DFT code, with no zero-point terms. A learned potential proposed the structures, r²SCAN+rVV10 converged them, and any other method is a single point on those. This sort missed our check against the temperatures at which chlorosilanes begin to exchange Cl for F on fluoride powders, which tests only an order. Over 14 cases, the path's highest point over the free reagent in r²SCAN+rVV10 put 16 of 22 like pairs (73%) in the measured order, where the mark was 75% and chance gives 50%. No other reagent or sort of surface was tested. Si(CH₃)₄, which doesn't react, lay above SiCl₄ on 5 of the 5 fluorides that have both values, where the mark was 5 of 6. No single step's measured barrier was found. RPBE has no dispersion term, so can put a state that dispersion binds, as it does a large adsorbed molecule, far too high. The methods' agreement is therefore also counted without it. A search with twice the effort and another seed led DFT to a highest saddle or a product over 0.1 eV lower in 8 of 28 repeated cases (by up to 1.19 eV), and to another sort of outcome in 3. On bare oxides alone, it found a lower one in 4 of 7. "], "members": [{"member": "AlF₃", "note": "F* + Si(CH₃)₄ → CH₃* + SiF(CH₃)₃. Si goes to a terminal F that isn't bonded to that Al atom. In r²SCAN+rVV10 this path's own products lie 0.9 eV above the saddle.", "r²SCAN+rVV10": 2.14, "HSE06-D3(BJ)": 2.1, "rev-vdW-DF2": 1.88, "RPBE": 1.45, "ωB97M-V": 2.04}, {"member": "GaF₃", "note": "F* + Si(CH₃)₄ → CH₃* + SiF(CH₃)₃. Si goes to a terminal F that isn't bonded to that Ga atom. In r²SCAN+rVV10 this path's own products lie 0.3 eV above the saddle.", "r²SCAN+rVV10": 1.55, "HSE06-D3(BJ)": 1.39, "rev-vdW-DF2": 1.24, "RPBE": 0.87, "ωB97M-V": 1.51}], "agreement": {"margin": 0.03, "all methods but RPBE": {"on_each_member's_sign": {"agree": 2, "disagree": 0}, "on_each_pair's_order": {"agree": 1, "disagree": 0}}, "all methods": {"on_each_member's_sign": {"agree": 2, "disagree": 0}, "on_each_pair's_order": {"agree": 1, "disagree": 0}}, "HSE06-D3(BJ) against r²SCAN+rVV10": {"on_each_member's_sign": {"agree": 2, "disagree": 0}, "on_each_pair's_order": {"agree": 1, "disagree": 0}, "mean_difference": -0.1, "mean_absolute_difference_as_percent_of_the_mean_size": 5.4, "mean_absolute_difference_in_changes_between_members_as_percent_of_their_mean_size": 20.3}, "rev-vdW-DF2 against r²SCAN+rVV10": {"on_each_member's_sign": {"agree": 2, "disagree": 0}, "on_each_pair's_order": {"agree": 1, "disagree": 0}, "mean_difference": -0.285, "mean_absolute_difference_as_percent_of_the_mean_size": 15.4, "mean_absolute_difference_in_changes_between_members_as_percent_of_their_mean_size": 8.5}, "ωB97M-V against r²SCAN+rVV10": {"on_each_member's_sign": {"agree": 2, "disagree": 0}, "on_each_pair's_order": {"agree": 1, "disagree": 0}, "mean_difference": -0.07, "mean_absolute_difference_as_percent_of_the_mean_size": 3.8, "mean_absolute_difference_in_changes_between_members_as_percent_of_their_mean_size": 10.2}, "RPBE against r²SCAN+rVV10": {"on_each_member's_sign": {"agree": 2, "disagree": 0}, "on_each_pair's_order": {"agree": 1, "disagree": 0}, "mean_difference": -0.685, "mean_absolute_difference_as_percent_of_the_mean_size": 37.1, "mean_absolute_difference_in_changes_between_members_as_percent_of_their_mean_size": 1.7}}}, {"quantity": "the saddle's energy from the gas, in eV", "methods_and_checks": ["A model of a step in thermal atomic layer etching. Materials and reagents are varied systematically, so this pair needn't be a known or workable etch. A star marks what is bound to the surface. Each gas is the one written molecule, though some would condense or form dimers, as those of Al and Ga do strongly. Plane-wave PAW DFT on slabs in the DFT code, with no zero-point terms. A learned potential proposed the structures, r²SCAN+rVV10 converged them, and any other method is a single point on those. This sort missed our check against the temperatures at which chlorosilanes begin to exchange Cl for F on fluoride powders, which tests only an order. Over 14 cases, the path's highest point over the free reagent in r²SCAN+rVV10 put 16 of 22 like pairs (73%) in the measured order, where the mark was 75% and chance gives 50%. No other reagent or sort of surface was tested. Si(CH₃)₄, which doesn't react, lay above SiCl₄ on 5 of the 5 fluorides that have both values, where the mark was 5 of 6. No single step's measured barrier was found. RPBE has no dispersion term, so can put a state that dispersion binds, as it does a large adsorbed molecule, far too high. The methods' agreement is therefore also counted without it. A search with twice the effort and another seed led DFT to a highest saddle or a product over 0.1 eV lower in 8 of 28 repeated cases (by up to 1.19 eV), and to another sort of outcome in 3. On bare oxides alone, it found a lower one in 4 of 7. "], "members": [{"member": "AlF₃", "note": "F* + Si(CH₃)₄ → CH₃* + SiF(CH₃)₃. Si goes to a terminal F that isn't bonded to that Al atom. In r²SCAN+rVV10 this path's own products lie 0.9 eV above the saddle.", "r²SCAN+rVV10": 0.33, "HSE06-D3(BJ)": 0.43, "rev-vdW-DF2": 0.44, "RPBE": 1.45, "ωB97M-V": 0.31}, {"member": "GaF₃", "note": "F* + Si(CH₃)₄ → CH₃* + SiF(CH₃)₃. Si goes to a terminal F that isn't bonded to that Ga atom. In r²SCAN+rVV10 this path's own products lie 0.3 eV above the saddle.", "r²SCAN+rVV10": -0.34, "HSE06-D3(BJ)": -0.18, "rev-vdW-DF2": -0.22, "RPBE": 0.87, "ωB97M-V": -0.36}], "agreement": {"margin": 0.03, "all methods but RPBE": {"on_each_member's_sign": {"agree": 2, "disagree": 0}, "on_each_pair's_order": {"agree": 1, "disagree": 0}}, "all methods": {"on_each_member's_sign": {"agree": 1, "disagree": 1}, "on_each_pair's_order": {"agree": 1, "disagree": 0}}, "HSE06-D3(BJ) against r²SCAN+rVV10": {"on_each_member's_sign": {"agree": 2, "disagree": 0}, "on_each_pair's_order": {"agree": 1, "disagree": 0}, "mean_difference": 0.13, "mean_absolute_difference_as_percent_of_the_mean_size": 38.8, "mean_absolute_difference_in_changes_between_members_as_percent_of_their_mean_size": 9.0}, "rev-vdW-DF2 against r²SCAN+rVV10": {"on_each_member's_sign": {"agree": 2, "disagree": 0}, "on_each_pair's_order": {"agree": 1, "disagree": 0}, "mean_difference": 0.115, "mean_absolute_difference_as_percent_of_the_mean_size": 34.3, "mean_absolute_difference_in_changes_between_members_as_percent_of_their_mean_size": 1.5}, "ωB97M-V against r²SCAN+rVV10": {"on_each_member's_sign": {"agree": 2, "disagree": 0}, "on_each_pair's_order": {"agree": 1, "disagree": 0}, "mean_difference": -0.02, "mean_absolute_difference_as_percent_of_the_mean_size": 6.0, "mean_absolute_difference_in_changes_between_members_as_percent_of_their_mean_size": 0.0}, "RPBE against r²SCAN+rVV10": {"on_each_member's_sign": {"agree": 1, "disagree": 1}, "on_each_pair's_order": {"agree": 1, "disagree": 0}, "mean_difference": 1.17, "mean_absolute_difference_as_percent_of_the_mean_size": 347.8, "mean_absolute_difference_in_changes_between_members_as_percent_of_their_mean_size": 13.4}}}, {"quantity": "the adsorption energy, in eV", "methods_and_checks": ["A model of a step in thermal atomic layer etching. Materials and reagents are varied systematically, so this pair needn't be a known or workable etch. A star marks what is bound to the surface. Each gas is the one written molecule, though some would condense or form dimers, as those of Al and Ga do strongly. Plane-wave PAW DFT on slabs in the DFT code, with no zero-point terms. A learned potential proposed the structures, r²SCAN+rVV10 converged them, and any other method is a single point on those. This sort missed our check against the temperatures at which chlorosilanes begin to exchange Cl for F on fluoride powders, which tests only an order. Over 14 cases, the path's highest point over the free reagent in r²SCAN+rVV10 put 16 of 22 like pairs (73%) in the measured order, where the mark was 75% and chance gives 50%. No other reagent or sort of surface was tested. Si(CH₃)₄, which doesn't react, lay above SiCl₄ on 5 of the 5 fluorides that have both values, where the mark was 5 of 6. No single step's measured barrier was found. RPBE has no dispersion term, so can put a state that dispersion binds, as it does a large adsorbed molecule, far too high. The methods' agreement is therefore also counted without it. A search with twice the effort and another seed led DFT to a highest saddle or a product over 0.1 eV lower in 8 of 28 repeated cases (by up to 1.19 eV), and to another sort of outcome in 3. On bare oxides alone, it found a lower one in 4 of 7. "], "members": [{"member": "AlF₃", "note": "F* + Si(CH₃)₄ → CH₃* + SiF(CH₃)₃.", "r²SCAN+rVV10": -0.94, "HSE06-D3(BJ)": -0.89, "rev-vdW-DF2": -0.74, "RPBE": 0.13, "ωB97M-V": -0.89}, {"member": "GaF₃", "note": "F* + Si(CH₃)₄ → CH₃* + SiF(CH₃)₃.", "r²SCAN+rVV10": -1.1, "HSE06-D3(BJ)": -0.98, "rev-vdW-DF2": -0.89, "RPBE": 0.08, "ωB97M-V": -0.99}], "agreement": {"margin": 0.03, "all methods but RPBE": {"on_each_member's_sign": {"agree": 2, "disagree": 0}, "on_each_pair's_order": {"agree": 1, "disagree": 0}}, "all methods": {"on_each_member's_sign": {"agree": 0, "disagree": 2}, "on_each_pair's_order": {"agree": 1, "disagree": 0}}, "HSE06-D3(BJ) against r²SCAN+rVV10": {"on_each_member's_sign": {"agree": 2, "disagree": 0}, "on_each_pair's_order": {"agree": 1, "disagree": 0}, "mean_difference": 0.085, "mean_absolute_difference_as_percent_of_the_mean_size": 8.3, "mean_absolute_difference_in_changes_between_members_as_percent_of_their_mean_size": 43.8}, "rev-vdW-DF2 against r²SCAN+rVV10": {"on_each_member's_sign": {"agree": 2, "disagree": 0}, "on_each_pair's_order": {"agree": 1, "disagree": 0}, "mean_difference": 0.205, "mean_absolute_difference_as_percent_of_the_mean_size": 20.1, "mean_absolute_difference_in_changes_between_members_as_percent_of_their_mean_size": 6.3}, "ωB97M-V against r²SCAN+rVV10": {"on_each_member's_sign": {"agree": 2, "disagree": 0}, "on_each_pair's_order": {"agree": 1, "disagree": 0}, "mean_difference": 0.08, "mean_absolute_difference_as_percent_of_the_mean_size": 7.8, "mean_absolute_difference_in_changes_between_members_as_percent_of_their_mean_size": 37.5}, "RPBE against r²SCAN+rVV10": {"on_each_member's_sign": {"agree": 0, "disagree": 2}, "on_each_pair's_order": {"agree": 1, "disagree": 0}, "mean_difference": 1.12, "mean_absolute_difference_as_percent_of_the_mean_size": 110.3, "mean_absolute_difference_in_changes_between_members_as_percent_of_their_mean_size": 68.8}}}, {"quantity": "the reaction energy, in eV", "methods_and_checks": ["A model of a step in thermal atomic layer etching. Materials and reagents are varied systematically, so this pair needn't be a known or workable etch. A star marks what is bound to the surface. Each gas is the one written molecule, though some would condense or form dimers, as those of Al and Ga do strongly. Plane-wave PAW DFT on slabs in the DFT code, with no zero-point terms. A learned potential proposed the structures, r²SCAN+rVV10 converged them, and any other method is a single point on those. This sort missed our check against the temperatures at which chlorosilanes begin to exchange Cl for F on fluoride powders, which tests only an order. Over 14 cases, the path's highest point over the free reagent in r²SCAN+rVV10 put 16 of 22 like pairs (73%) in the measured order, where the mark was 75% and chance gives 50%. No other reagent or sort of surface was tested. Si(CH₃)₄, which doesn't react, lay above SiCl₄ on 5 of the 5 fluorides that have both values, where the mark was 5 of 6. No single step's measured barrier was found. RPBE has no dispersion term, so can put a state that dispersion binds, as it does a large adsorbed molecule, far too high. The methods' agreement is therefore also counted without it. A search with twice the effort and another seed led DFT to a highest saddle or a product over 0.1 eV lower in 8 of 28 repeated cases (by up to 1.19 eV), and to another sort of outcome in 3. On bare oxides alone, it found a lower one in 4 of 7. "], "members": [{"member": "AlF₃", "note": "F* + Si(CH₃)₄ → CH₃* + SiF(CH₃)₃.", "r²SCAN+rVV10": 1.2, "HSE06-D3(BJ)": 1.21, "rev-vdW-DF2": 1.14, "RPBE": 1.25, "ωB97M-V": 1.15}, {"member": "GaF₃", "note": "F* + Si(CH₃)₄ → CH₃* + SiF(CH₃)₃.", "r²SCAN+rVV10": -0.08, "HSE06-D3(BJ)": -0.05, "rev-vdW-DF2": -0.18, "RPBE": 0.01, "ωB97M-V": -0.12}], "agreement": {"margin": 0.03, "all methods but RPBE": {"on_each_member's_sign": {"agree": 2, "disagree": 0}, "on_each_pair's_order": {"agree": 1, "disagree": 0}}, "all methods": {"on_each_member's_sign": {"agree": 1, "disagree": 0, "too_close_to_tell": 1}, "on_each_pair's_order": {"agree": 1, "disagree": 0}}, "HSE06-D3(BJ) against r²SCAN+rVV10": {"on_each_member's_sign": {"agree": 2, "disagree": 0}, "on_each_pair's_order": {"agree": 1, "disagree": 0}, "mean_difference": 0.02, "mean_absolute_difference_as_percent_of_the_mean_size": 3.1, "mean_absolute_difference_in_changes_between_members_as_percent_of_their_mean_size": 1.6}, "rev-vdW-DF2 against r²SCAN+rVV10": {"on_each_member's_sign": {"agree": 2, "disagree": 0}, "on_each_pair's_order": {"agree": 1, "disagree": 0}, "mean_difference": -0.08, "mean_absolute_difference_as_percent_of_the_mean_size": 12.5, "mean_absolute_difference_in_changes_between_members_as_percent_of_their_mean_size": 3.1}, "ωB97M-V against r²SCAN+rVV10": {"on_each_member's_sign": {"agree": 2, "disagree": 0}, "on_each_pair's_order": {"agree": 1, "disagree": 0}, "mean_difference": -0.045, "mean_absolute_difference_as_percent_of_the_mean_size": 7.0, "mean_absolute_difference_in_changes_between_members_as_percent_of_their_mean_size": 0.8}, "RPBE against r²SCAN+rVV10": {"on_each_member's_sign": {"agree": 1, "disagree": 0, "too_close_to_tell": 1}, "on_each_pair's_order": {"agree": 1, "disagree": 0}, "mean_difference": 0.07, "mean_absolute_difference_as_percent_of_the_mean_size": 10.9, "mean_absolute_difference_in_changes_between_members_as_percent_of_their_mean_size": 3.1}}}]}